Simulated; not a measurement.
{"material": "amorphous In₄₀Ga₃₂Zn₂₈ oxide", "nominal_atomic_percent": {"Ga": 13.56, "In": 16.95, "O": 57.63, "Zn": 11.86}, "how_its_cells_were_made": "The learned potential PET-MAD-S 1.6 cooled 6 melts of about 98 atoms (starting temperature 3000 to 3400 K) at 67 to 75 K/ps, with its pressure corrected to DFT's, to 45% of their starting temperature, and then to 300 K in a few ps. VASP, in r²SCAN+rVV10 without spin, then relaxed each glass's atoms and volume at 0 K. Springs kept the hot anions from pairing. So fast a quench leaves more disorder than a real glass has, and the composition may really crystallise or unmix.", "cell": "Number 6 of 6. One cell's values scatter about the glass's.", "atoms_in_the_cell": {"Ga": 13, "In": 17, "O": 56, "Zn": 11}, "structure": {"method": "A learned potential's quench, last relaxed in r²SCAN+rVV10 by our DFT code.", "cubic_cell_side_angstrom": 10.587, "positions_angstrom": {"Ga": [[3.92, 1.75, 7.81], [8.78, 9.58, 0.51], [2.79, 7.41, 1.95], [2.32, 9.7, 7.11], [5.76, 7.38, 0.62], [1.39, 2.15, 9.9], [5.43, 4.37, 6.08], [0.23, 2.54, 3.54], [7.09, 9.62, 5.95], [7.39, 4.57, 1.43], [2.99, 2.21, 1.99], [5.28, 6.38, 3.71], [6.51, 1.32, 1.72]], "In": [[10.08, 10.01, 4.98], [10.01, 9.87, 8.17], [8.78, 2.1, 9.98], [9.11, 6.77, 10.33], [7.64, 8.77, 2.89], [6.27, 10.02, 8.79], [1.54, 7.87, 9.54], [3.63, 10.2, 10.45], [0.33, 6.66, 6.22], [0.65, 4.68, 0.89], [0.33, 2.22, 6.94], [10.3, 7.08, 3.04], [4.53, 9.94, 3.14], [2.22, 4.68, 4.49], [4.5, 7.04, 7.3], [8.46, 5.0, 4.49], [2.07, 4.88, 8.39]], "O": [[4.47, 3.21, 1.6], [8.79, 9.02, 6.68], [6.26, 8.39, 7.32], [5.55, 9.81, 4.87], [6.23, 5.45, 0.25], [3.11, 6.65, 8.86], [7.18, 3.78, 5.63], [4.76, 0.87, 9.16], [2.7, 8.98, 3.12], [0.84, 0.1, 6.42], [2.29, 2.52, 8.23], [8.37, 7.02, 3.76], [2.22, 1.13, 0.66], [2.22, 8.8, 0.73], [3.35, 8.44, 6.31], [6.32, 1.73, 3.55], [4.1, 6.58, 1.01], [8.11, 10.14, 4.4], [0.74, 8.22, 7.57], [6.52, 4.99, 3.05], [0.42, 6.03, 9.75], [1.61, 3.43, 2.57], [1.23, 6.44, 1.83], [1.26, 2.8, 5.12], [0.2, 4.11, 7.74], [7.96, 6.16, 8.76], [0.17, 5.42, 4.34], [5.64, 6.28, 5.5], [3.47, 1.21, 3.48], [9.9, 8.98, 2.07], [5.09, 5.06, 7.8], [9.15, 1.57, 6.0], [2.22, 5.68, 6.37], [7.64, 7.99, 0.72], [2.25, 9.89, 8.9], [3.41, 0.59, 6.42], [6.72, 0.48, 7.01], [5.03, 0.26, 1.36], [9.1, 5.33, 1.3], [10.5, 1.24, 8.85], [9.12, 3.17, 3.45], [2.37, 4.01, 10.36], [4.19, 4.03, 4.71], [7.83, 0.03, 1.72], [7.35, 2.76, 0.87], [3.37, 6.44, 3.62], [5.68, 7.94, 2.63], [8.16, 0.05, 9.58], [0.56, 8.18, 4.69], [8.96, 5.96, 6.33], [10.5, 2.83, 0.28], [5.17, 2.57, 6.75], [7.82, 3.32, 8.58], [9.99, 8.71, 9.94], [5.19, 8.7, 10.02], [0.54, 0.67, 3.5]], "Zn": [[9.05, 4.74, 7.89], [2.24, 1.1, 4.91], [5.32, 3.37, 3.35], [6.51, 4.8, 9.02], [8.07, 1.78, 4.36], [5.2, 1.05, 5.49], [7.43, 2.29, 6.94], [4.08, 4.75, 0.52], [1.13, 9.91, 2.09], [2.56, 7.89, 4.73], [7.81, 7.26, 7.13]]}}, "density": {"method": "The volume that VASP's r²SCAN+rVV10 gave after the learned potential's quench.", "known_error": "It was 4% from the measured density (root mean square) in 45 oxide glasses and dense films.", "g_per_cm3": 6.26}, "thermal_conductivity": {"method": "Calculated by the harmonic theory of Allen and Feldman, in r²SCAN+rVV10 without spin, by our plane-wave PAW DFT code. That relaxed the cell's atoms again at its volume, to 0.003 eV/Å, and found its force constants by perturbation theory, at 500 eV and Γ. They were interpolated to 4×4×4 wavevectors, with the long-ranged forces of the Born charges. A mode's diffusivity sums its couplings to the others by the heat flux, and we gave that sum's delta function a Gaussian's standard deviation of 1 meV, which is four spacings of the lower half of the modes. The modes have Bose–Einstein statistics, and the structure is frozen at every temperature. Anharmonicity, the long free paths of sound waves, any electrons' heat and a film's interfaces are left out.", "known_error": "It usually reads low, and it failed its check on films. For about 55 bulk oxide glasses at room temperature, it gave a median 0.8 of the measured value, and 0.65 to 1.1 for eight in ten. About a quarter of those were measured as diffusivities, which we multiplied by our own heat capacities. For 19 oxide and nitride films the median was 0.8 too, but that range was 0.5 to 1.6, and it predicted the changes between one laboratory's films no better than assuming none. In–Zn and In–Ga–Zn oxides read 0.45 to 0.75, and no oxide of Hf or Zr could be checked. Other temperatures are nearly unchecked, and the cold values can be much lower still, as Si₃N₄'s was at 100 K.", "at_300_k_w_per_m_k": 0.824, "along_x_y_and_z_at_300_k_w_per_m_k": [0.825, 0.861, 0.786], "by_temperature_w_per_m_k": {"100 K": 0.465, "150 K": 0.609, "200 K": 0.709, "250 K": 0.777, "300 K": 0.824, "400 K": 0.88, "500 K": 0.911, "600 K": 0.929}}, "dielectric_response": {"method": "Perturbation theory in r²SCAN+rVV10 by our DFT code, on a shifted 2×2×2 mesh, with the ions' part from the harmonic modes at Γ. One soft mode can dominate that part in a cell.", "known_error": "These weren't themselves checked against measurements. In 356 oxide cells both constants were a median 2% above those of a method in VASP, whose static constant erred by about 25% against measured oxides. That one was 1.6 to 1.8 times too high for five of nine films with much La or Zr, and only 0.4 to 0.6 of the four highest measured constants, those of Nb₂O₅, SrTa₂O₆, LaLuO₃ and a bismuth borate.", "electronic_dielectric_constant": 4.26, "static_dielectric_constant": 17.5, "mean_born_charges_e": {"Ga": 2.99, "In": 3.25, "O": -2.1, "Zn": 2.14}}, "run_times": ["r²SCAN+rVV10 relaxation, perturbation theory with a field and Allen–Feldman sums in our DFT code (97 atoms): 690 s on 16 vCPUs (AMD EPYC)."]}